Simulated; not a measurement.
{"material": "amorphous Sn₆₆Ga₂₃Zr₁₁ oxide", "family": "amorphous oxide semiconductors", "design": {"base": "Sn", "second": "Ga", "second_percent": 23, "third": "Zr", "third_percent": 11, "fourth": null, "fourth_percent": 0}, "nominal_atomic_percent": {"Ga": 7.97, "O": 65.34, "Sn": 22.88, "Zr": 3.81}, "method": "One cell of this glass, which learned potentials quenched from the melt and DFT then relaxed. One cell's values scatter about the glass's. Springs kept the hot anions from pairing. So fast a quench leaves more disorder than a real glass has, and the composition may really crystallise or unmix. VASP then calculated the cells in r²SCAN+rVV10 at one k-point, without spin. A cell counts as relaxed if no force is over 0.15 eV/Å. A learned potential proposes how the ions follow a strain or a field, and directions in which it slides are pinned. That can leave one cell's modulus a fifth too high. The moduli are Voigt's averages, an upper bound. Neighbours are counted within 1.32 times the cation's usual distance to its three nearest anions, and their means are over the cations. The mean bond length averages each kind of bond's median. The formation energy is from the elements' crystals and molecules, whose runs had their own cutoff and k-meshes, with no correction. The electrons' responses are plain r²SCAN's. The spectrum is of independent electrons on a finer mesh, with the empty bands raised by HSE06's shift. Tauc's line is fitted where α is 30,000 to 200,000 per cm, and no gap is given where it ends well below the cells' lowest transitions. The index is at 633 nm, from ε∞ in a finite field, with that spectrum's dispersion.", "check_against_measurements": {"summary": "Against measurements on dense films and bulk glasses of oxides and oxynitrides, this method's mean error, and its root-mean-square error in a change, were: density 1% low and 5% (45 cases); Young's modulus 18% low and 21% (29 cases); index 1% high and 3% (34 cases); dielectric constant κ 3% low and 37% (76 cases); Tauc gap 13% low and 23% (31 cases, and 1 with no value). Over amorphous materials of all sorts, they were 1% high and 2% for 50 bond lengths, and 1% high and 13% for 53 coordination numbers. No formation energy or thermal conductivity was compared.", "properties": {"density": {"bar": "met", "least_change_taken_as_resolved": "12%"}, "Young's modulus": {"bar": "missed, with an error in a change of 21% (23% among films), against a bar of 11% and 64% for predicting no change", "least_change_taken_as_resolved": "26%"}, "refractive index": {"bar": "missed, with an error in a change of 4.1% among films, against a bar of 3.5% and 19% for predicting no change", "least_change_taken_as_resolved": "7%"}, "dielectric constant κ": {"bar": "missed, with an error in a change of 37% (45% among films), against a bar of 15% and 90% for predicting no change", "least_change_taken_as_resolved": "57%"}, "mean bond length": {"bar": "missed, with an error in a change of 2.7% among films, against a bar of 2% and 22% for predicting no change", "least_change_taken_as_resolved": "4%"}, "mean coordination number": {"bar": "missed, with an error in a change of 13% (15% among films), against a bar of 10% and 69% for predicting no change", "least_change_taken_as_resolved": "17%"}}}, "atoms_in_the_cell": {"Ga": 8, "O": 66, "Sn": 23, "Zr": 4}, "density_g_per_cm3": 6.227, "youngs_modulus_gpa": 133.748, "mean_coordination": 5.657, "mean_bond_length_angstrom": 2.049, "formation_energy_ev_per_atom": -2.004, "bulk_modulus_gpa": 119.789, "shear_modulus_gpa": 50.897, "failures": [], "structure_from_the_learned_potential": {"cubic_cell_side_angstrom": 10.806, "positions_angstrom": {"Ga": [[5.315, 4.06, 1.445], [0.055, 3.807, 1.699], [4.348, 3.43, 7.205], [2.239, 9.511, 9.996], [5.744, 7.955, 7.939], [2.063, 5.72, 4.421], [10.595, 7.623, 9.828], [10.592, 10.012, 1.395]], "O": [[6.039, 5.808, 1.357], [9.431, 10.598, 5.554], [6.592, 8.363, 9.535], [5.666, 4.259, 6.223], [9.74, 9.315, 2.997], [7.568, 4.602, 9.366], [3.74, 9.0, 4.396], [0.449, 5.16, 5.217], [8.8, 1.339, 9.902], [4.171, 6.348, 10.123], [3.612, 7.621, 1.535], [3.155, 4.102, 5.174], [1.35, 7.468, 3.906], [1.826, 5.068, 10.093], [9.906, 9.224, 9.267], [3.401, 5.57, 3.069], [6.535, 2.908, 0.831], [0.986, 10.785, 0.02], [6.667, 1.107, 5.4], [3.723, 10.213, 6.58], [10.632, 2.922, 3.299], [1.398, 7.071, 7.149], [3.672, 4.119, 0.751], [10.125, 6.29, 8.58], [3.672, 1.505, 0.164], [6.146, 8.985, 6.478], [0.946, 5.425, 2.034], [3.44, 6.544, 5.5], [1.015, 2.661, 0.385], [1.657, 7.7, 9.975], [9.489, 2.378, 5.534], [0.613, 0.4, 2.572], [9.329, 7.116, 4.699], [8.895, 4.986, 6.286], [6.084, 9.141, 1.297], [8.802, 9.939, 0.74], [5.015, 3.056, 8.983], [6.457, 6.362, 4.353], [9.338, 3.788, 0.715], [1.368, 1.327, 5.189], [4.591, 1.053, 4.034], [1.093, 9.577, 5.973], [8.149, 7.573, 2.325], [1.761, 9.852, 8.31], [6.296, 0.558, 2.171], [2.492, 2.649, 2.699], [0.91, 8.489, 1.565], [8.125, 10.421, 7.768], [8.497, 0.906, 3.213], [3.122, 4.515, 8.033], [3.909, 7.733, 7.834], [9.861, 6.637, 0.362], [6.815, 9.291, 4.19], [4.054, 9.44, 10.328], [6.811, 6.631, 7.121], [9.441, 5.349, 2.897], [9.148, 8.081, 6.929], [1.936, 1.889, 8.776], [6.333, 0.504, 10.018], [3.243, 10.435, 1.955], [7.417, 2.622, 7.714], [5.291, 3.61, 3.269], [7.701, 3.808, 3.77], [10.325, 3.567, 8.758], [3.614, 1.928, 6.524], [10.641, 0.846, 7.692]], "Sn": [[7.494, 5.739, 2.716], [7.584, 7.864, 5.486], [5.226, 10.328, 5.186], [7.274, 4.684, 7.374], [2.766, 8.391, 6.183], [2.567, 8.736, 2.808], [10.766, 1.811, 9.506], [4.771, 5.242, 4.577], [10.346, 1.004, 4.167], [7.759, 9.759, 2.494], [3.057, 2.241, 4.504], [4.976, 0.045, 0.718], [10.334, 6.468, 6.524], [2.084, 1.23, 1.426], [5.234, 7.728, 0.232], [10.268, 9.713, 7.249], [9.545, 4.924, 9.959], [9.591, 4.109, 4.537], [2.651, 6.362, 8.688], [6.705, 2.013, 3.497], [6.958, 2.492, 9.757], [8.004, 10.138, 9.726], [8.292, 1.193, 6.589]], "Zr": [[2.666, 5.84, 1.087], [2.058, 0.627, 7.086], [3.01, 3.295, 9.79], [10.248, 7.288, 2.675]]}}, "structure_relaxed_by_dft": {"cubic_cell_side_angstrom": 10.788, "positions_angstrom": {"Ga": [[5.277, 4.045, 1.457], [0.046, 3.806, 1.703], [4.354, 3.421, 7.191], [2.232, 9.494, 9.969], [5.731, 7.944, 7.933], [2.064, 5.709, 4.406], [10.581, 7.612, 9.818], [10.574, 9.992, 1.388]], "O": [[6.02, 5.797, 1.351], [9.415, 10.56, 5.544], [6.596, 8.343, 9.529], [5.669, 4.255, 6.203], [9.72, 9.289, 2.988], [7.553, 4.604, 9.364], [3.743, 8.995, 4.385], [0.452, 5.145, 5.214], [8.778, 1.333, 9.89], [4.173, 6.326, 10.103], [3.613, 7.619, 1.527], [3.146, 4.105, 5.167], [1.353, 7.464, 3.902], [1.804, 5.057, 10.069], [9.888, 9.212, 9.253], [3.413, 5.576, 3.052], [6.519, 2.898, 0.851], [0.977, 10.777, 0.012], [6.665, 1.112, 5.383], [3.723, 10.198, 6.588], [10.614, 2.907, 3.299], [1.396, 7.063, 7.131], [3.64, 4.117, 0.755], [10.116, 6.276, 8.563], [3.667, 1.515, 0.166], [6.131, 8.976, 6.471], [0.951, 5.42, 2.045], [3.451, 6.545, 5.49], [1.002, 2.662, 0.387], [1.667, 7.675, 9.967], [9.468, 2.37, 5.526], [0.633, 0.378, 2.583], [9.317, 7.107, 4.692], [8.878, 4.981, 6.279], [6.068, 9.123, 1.3], [8.783, 9.923, 0.734], [5.013, 3.052, 8.977], [6.456, 6.358, 4.34], [9.295, 3.788, 0.723], [1.367, 1.329, 5.181], [4.568, 1.038, 4.024], [1.102, 9.573, 5.935], [8.135, 7.555, 2.31], [1.7, 9.823, 8.283], [6.276, 0.553, 2.167], [2.485, 2.657, 2.69], [0.923, 8.469, 1.552], [8.089, 10.391, 7.754], [8.492, 0.904, 3.188], [3.128, 4.508, 8.021], [3.894, 7.725, 7.827], [9.847, 6.627, 0.377], [6.805, 9.274, 4.18], [4.054, 9.422, 10.296], [6.801, 6.618, 7.118], [9.438, 5.335, 2.895], [9.134, 8.073, 6.93], [1.929, 1.876, 8.761], [6.313, 0.504, 9.997], [3.239, 10.422, 1.938], [7.409, 2.616, 7.709], [5.271, 3.589, 3.284], [7.69, 3.8, 3.764], [10.292, 3.559, 8.744], [3.618, 1.922, 6.51], [10.592, 0.86, 7.671]], "Sn": [[7.487, 5.721, 2.7], [7.574, 7.855, 5.483], [5.223, 10.317, 5.182], [7.265, 4.673, 7.371], [2.766, 8.381, 6.169], [2.569, 8.731, 2.802], [10.741, 1.804, 9.491], [4.77, 5.243, 4.57], [10.325, 0.99, 4.161], [7.74, 9.731, 2.481], [3.057, 2.245, 4.491], [4.962, 0.044, 0.713], [10.317, 6.46, 6.508], [2.077, 1.236, 1.424], [5.24, 7.701, 0.24], [10.282, 9.692, 7.242], [9.527, 4.922, 9.95], [9.578, 4.097, 4.538], [2.645, 6.348, 8.666], [6.712, 2.009, 3.474], [6.953, 2.486, 9.755], [7.981, 10.111, 9.704], [8.288, 1.182, 6.591]], "Zr": [[2.649, 5.851, 1.075], [2.061, 0.635, 7.059], [3.012, 3.285, 9.773], [10.239, 7.273, 2.669]]}}, "run_times": ["melt and quench on the learned potential PET-MAD-S 1.6 (with VASP's single points, to correct its pressure), 6 runs (98 to 101 atoms): 2,551 to 4,853 s each on 16 vCPUs (AMD EPYC).", "r²SCAN+rVV10 relaxation in VASP, 6 runs (98 to 101 atoms): 611 to 7,018 s each on 16 vCPUs (AMD EPYC, Intel Xeon).", "r²SCAN response to a field in VASP, 4 runs (101 atoms): 1,303 to 3,707 s each on 16 vCPUs (AMD EPYC, Intel Xeon).", "r²SCAN+rVV10 force constants in VASP, 4 runs (101 atoms): 1,218 to 1,843 s each on 16 vCPUs (AMD EPYC).", "r²SCAN+rVV10 elastic constants in VASP, 6 runs (98 to 101 atoms): 1,957 to 3,435 s each on 16 vCPUs (AMD EPYC, Intel Xeon).", "HSE06 levels in VASP, 4 runs (101 atoms): 210 to 517 s each on 16 vCPUs (AMD EPYC, Intel Xeon).", "r²SCAN optical spectrum in VASP, 4 runs (101 atoms): 1,679 to 2,259 s each on 16 vCPUs (AMD EPYC, Intel Xeon)."]}